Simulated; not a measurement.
{"formula": "Ba2LuIrO6", "space_group": "Fm-3m", "property": "orbital make-up of the electronic states", "method": {"name": "r²SCAN, with Löwdin's projections of the states", "program": "our DFT code", "known_error": "In our tests on 61 crystals, our DFT code and VASP agreed within 0.05 eV on a centre and 1 point on a share nine times in ten, but another choice of orbitals often changes a share by 10 to 60% of itself, and typically moves a centre by 0.1 eV, or by 0.3 for an early metal's d and 0.7 for a metal's p."}, "notes": ["Our DFT code projects the states on free atoms' orbitals, made orthogonal by Löwdin's method, and our own script averages over energy, so counts and shares are approximate.", "A shell's centre is the mean energy of the middle 80% of its filled states, over all its element's atoms, and its marks are the means around their 10% and 90% points. Its count includes its share of the bonds, so a formally empty shell has one too.", "What a shell has below the lowest energy that is counted, as in the 2s bands of N, O and F, is left out, so its count can be short.", "Energies are from the Fermi level, and states are counted down to −12 eV, or −17 for Ba 5p. A shell may have gaps between its marks, so its centre is a mean and needn't be a level. Weight in a distant band can pull a mark far out, and the centre too.", "Densities of states are of both spins, and are converged to about 5%, except beside narrow peaks and in dips. Those at the Fermi level are averaged over about 0.1 eV, so beside a steep edge they take in its tail.", "The rest of the states lies in shells that aren't named, such as most elements' outer s, or in no orbital, as between the atoms. Most metals' empty p shells aren't projected on, so their neighbours' counts and shares take in part of that weight.", "The empty d shell of Ba is projected on for the shares, and not for the counts.", "The d shells of Ba and Lu are wide enough to take in part of the neighbours' states, so their weight in the filled states and at the Fermi level can be too high.", "r²SCAN puts Lu's filled 4f levels too high, so their centre is too shallow.", "The remaining notes are on the crystal's structure and ground state.", "Without a U, r²SCAN can turn an insulating oxide or halide with moments into a metal.", "The magnetic orders were compared without spin–orbit coupling, which is strong on Ir, and can change which is lowest.", "r²SCAN can give a metal moments that are too large, or that the real one lacks, and can choose the wrong order."], "caution": "The crystal's structure or ground state is in some doubt; see the notes after the results.", "structure": {"cell": {"a": 8.285}, "sites": [["Ba", "8c", 0.25, 0.25, 0.25], ["Lu", "4a", 0, 0, 0], ["Ir", "4b", 0.5, 0.5, 0.5], ["O", "24e", 0.2623, 0, 0]], "relaxed_in": "r²SCAN", "starting_structure": "a calculated one from the Open Quantum Materials Database"}, "values": {"filled_shells": {"Ba 5p": {"electrons_per_atom": 5.9, "centre_eV": -12.1, "lower_mark_eV": -12.4, "upper_mark_eV": -11.0}, "Lu 5d": {"electrons_per_atom": 1.4, "centre_eV": -3.94, "lower_mark_eV": -6.6, "upper_mark_eV": -1.5}, "Lu 4f": {"electrons_per_atom": 14.0, "centre_eV": -3.13, "lower_mark_eV": -3.6, "upper_mark_eV": -2.5}, "Ir 5d": {"electrons_per_atom": 6.3, "centre_eV": -4.65, "lower_mark_eV": -6.8, "upper_mark_eV": -0.5}, "O 2p": {"electrons_per_atom": 5.0, "centre_eV": -3.6, "lower_mark_eV": -6.3, "upper_mark_eV": -1.7}}, "states_at_the_fermi_level_per_eV_per_atom": 0.3, "mean_states_per_eV_per_atom_in_ranges_from_the_fermi_level": {"−1.5 to 0 eV": 0.26, "−0.3 to 0 eV": 0.22, "0 to 0.3 eV": 0.41, "0 to 1.5 eV": 0.13}, "shares_at_the_fermi_level_percent": {"Ir 5d": 54, "O 2p": 36, "Ba 5d": 4, "Lu 5d": 3, "Lu 4f": 1, "the rest": 3}, "states_at_the_fermi_level_per_eV_per_atom_of_its_element": {"Ba 5d": 0.056, "Lu 5d": 0.093, "Lu 4f": 0.024, "Ir 5d": 1.63, "O 2p": 0.18}}, "ground_state": {"method": "r²SCAN", "program": "our DFT code", "energy_above_hull_meV_per_atom": 0, "magnetic_order": "ferromagnetic"}, "notes_on_the_results": {"notes": ["Within 1.5 eV of the Fermi level the density of states, per eV and atom and averaged over about 0.1 eV, is highest (0.52) at −0.75 eV. It stays above half of that from −1.08 to −0.53 eV. Within 1.5 eV of the Fermi level it is lowest (0.000) at the upper end of that range.", "These states are calculated without spin–orbit coupling, which would split Ba 5p, Ir 5d and Lu 4f.", "The remaining notes are on the crystal's structure and ground state.", "The Ir ions lie on a symmetry axis and, by a rough count from the net moment, may have their d level partly filled. Uniform strains that split it led to no clearly lower state, but no run started from a Jahn–Teller distortion that alternates from ion to ion. So r²SCAN could have missed a gap that needs such a distortion, or an order of the orbitals or charges.", "By the formula's charges, its Ir has four 5d electrons, and in an octahedron spin–orbit coupling usually leaves such an ion with no moment (J = 0). So the real crystal may well have no moments on Ir, and no order of them. In our tests K₂OsBr₆ and Ba₂YIrO₆ kept their moments even with the coupling, though both are really non-magnetic (Warzanowski et al., doi:10.1103/PhysRevB.108.125120, 2023; and Hammerath et al., arXiv:1707.06027, 2017)."]}, "run_times": {"this_property": ["Our DFT code, r²SCAN single point with density of states, 2 runs (10 atoms, 8×8×8 k-mesh, 14×14×14 k-mesh for the density of states, spin-polarised): 17 to 20 s each on 16 vCPUs (AMD EPYC).", "Of these, the runs added for the analysis of the shells (methods run: r²SCAN) used 4.5 vCPU-minutes.", "Of these, the runs added for the analysis of the Fermi level (methods run: r²SCAN) used 5.3 vCPU-minutes.", "A calculation may also rest on runs that weren't added for it."]}}